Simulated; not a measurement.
{"reaction": "AuMe3(N2) → AuMe3 + N2", "what": "Loss of N2 from (dinitrogen)trimethylgold as a neutral molecule, in the gas", "ligands": {"Me": "methyl", "N2": "dinitrogen"}, "about": "Each species is calculated as one uncharged molecule in vacuum, in its lowest form found, whatever its form in a real solid, liquid or vapour. Molecules are chosen to fill series, and some have never been made.", "series": ["Loss of L from AuMe3L as a neutral molecule, in the gas"], "method": {"program": "The DFT code, in Gaussian basis sets, with all electrons and scalar relativity (X2C).", "structures": "Shapes, conformers and spins were searched with the learned potential OrbMol-v2. The lowest few of each spin were then relaxed in PBE0-D3(BJ), which also gave the harmonic vibrations. That used x2c-TZVPPall on C and H, and the energies' basis on other atoms.", "energies": "Single points on those structures, each with a search for lower electronic states, in x2c-TZVPPall (quadruple zeta from K on) with added diffuse functions, and with no counterpoise correction. Open shells are unrestricted, and so is a singlet where that lowers it. Each species has the spin that is lowest in ωB97M-V, which is the main method. ωB97M(2) is a double hybrid. Its second-order term can fail badly for a partly filled d shell, above all in the first row.", "CCSD(T)": "On restricted Hartree–Fock orbitals, in x2c-TZVPPall, plus MP2's change on going to x2c-QZVPPall with added diffuse functions. Hf to Hg instead have cc-pwCVTZ-PP and cc-pwCVQZ-PP, with core potentials. The valence is correlated, with any shells just under it, and the rest is frozen. It isn't extrapolated to a complete basis.", "thermal_terms": "An ideal gas at 1 bar, of rigid rotors with PBE0-D3(BJ)'s unscaled harmonic vibrations. The entropy of modes under about 100 cm⁻¹ is damped by Grimme's formula. Only one conformer counts, so entropies and free energies of floppy molecules are rough. All the methods share these terms, and the spin–orbit shift.", "charges_and_bond_orders": "Intrinsic charges and spin populations come from the DFT code's own form of intrinsic atomic orbitals, and bond orders are Wiberg–Mayer indices in similar orbitals.", "spin_orbit_coupling": "Its shift is that of self-consistent two-component PBE0, in a triple-zeta basis with spin–orbit core potentials on heavy atoms. A light degenerate radical has its first-order lowering instead, and a free F, Cl or Br atom has its hydride's shift plus that lowering (an atom's from the DFT code's built-in PBE atom)."}, "check_against_measurements": "On 25 measured binding enthalpies of neutral ligands (mostly CO on transition metals, and amines and ethers on group 13), ωB97M-V is off by a mean of 13 kJ/mol (12%), and misses the marks that were set beforehand. Its changes between like molecules are 52% off, and 23 of the 27 clear ones have the right sign. The other methods' mean errors are PBE0-D3(BJ) 14% (a miss), r²SCAN-D4 17% (a miss), ωB97M(2) 27% (a miss), CCSD(T) 9.9% on 18. CCSD(T)'s leaves out 2 cases with a free Cu atom or opposed spins, withheld by a rule made after this check showed that such values can be far off.", "check_of_the_search": "Of 139 random reactions that were searched again, with 2.5 times the effort and other random starts, 0 of 263 species and 2 of 32 saddles came out over 4 kJ/mol lower. The largest fall in a barrier was 41 kJ/mol (13%). The reaction enthalpies moved by a mean of 0.1 kJ/mol (0.04%). That leaves out 1 whose repeat hadn't ended.", "products_less_reactants": {"enthalpy_at_298_K_kJ_per_mol": {"ωB97M-V": 28.2, "PBE0-D3(BJ)": 32.3, "r²SCAN-D4": 37.8, "ωB97M(2)": 34.3, "CCSD(T)": 26.0}, "agreement": "The 5 values agree on its sign. They span 12 kJ/mol, or 42% of ωB97M-V's.", "its_parts_kJ_per_mol": {"ωB97M-V electronic energy": 36.8, "spin–orbit shift": -1.3, "PBE0-D3(BJ) zero-point energy": -9.6, "heating to 298 K": 2.3}, "PBE0-D3(BJ)_entropy_at_298_K_J_per_mol_K": 145, "ωB97M-V_Gibbs_energy_at_1_bar_kJ_per_mol": {"298 K": -15, "500 K": -45, "700 K": -74}, "D3(BJ)_dispersion's_part_of_PBE0's_value_kJ_per_mol": 7.8}, "the_broken_bond_in_PBE0-D3(BJ)": {"ligand": "N2", "distances_Å": {"Au–N": 2.133}, "bond_order": 0.23, "relaxed_force_constant_N_per_m": 72, "ligand's_intrinsic_charge_e": 0.04, "ligand's_Bader_charge_e": 0.02, "electronic_energy_to_part_the_unrelaxed_fragments_kJ_per_mol": 47, "their_relaxation_afterwards_kJ_per_mol": {"the rest": -6, "the ligand": 0}}, "ceilings_on_the_rate": {"method": "A rough ceiling, as no path was searched: the equilibrium constant, times the rate at which the two products would rejoin if every collision of hard spheres 5 Å across did so, and at most kT/h. A barrier to rejoining, a change of spin or the need to line up makes the real rate lower, perhaps by powers of ten. It's the forward rate alone, in the high-pressure limit, so a small molecule at a reactor's pressure can be far slower, and a surface far faster. The rates aren't checked against measurements, and an error of 10 kJ/mol changes one 8-fold at 300 °C. The methods share their entropies, whose error can be tenfold too, and isn't in the spread.", "200 °C": "In every method it's at the cap that kT/h sets, 10^13.0 per s, so the energies don't limit it.", "300 °C": "In every method it's at the cap that kT/h sets, 10^13.1 per s, so the energies don't limit it.", "400 °C": "In every method it's at the cap that kT/h sets, 10^13.1 per s, so the energies don't limit it."}, "species": [{"species": "AuMe3(N2)", "name": "(dinitrogen)trimethylgold", "formula": "C3H9AuN2", "spin": "singlet", "spins_tried": ["singlet", "triplet"], "starts_relaxed": {"by the learned potential": 38, "by DFT, until clearly higher": 6}, "in_PBE0-D3(BJ)": {"bonds_to_the_centre": [{"ligand": "Me", "count": 2, "distances_Å": {"Au–C": 2.108}, "bond_order": 0.49, "relaxed_force_constant_N_per_m": 208, "ligand's_intrinsic_charge_e": -0.43}, {"ligand": "Me", "count": 1, "distances_Å": {"Au–C": 2.012}, "bond_order": 0.77, "relaxed_force_constant_N_per_m": 281, "ligand's_intrinsic_charge_e": -0.16}, {"ligand": "N2", "count": 1, "distances_Å": {"Au–N": 2.133}, "bond_order": 0.23, "relaxed_force_constant_N_per_m": 72, "ligand's_intrinsic_charge_e": 0.04}], "angles_degrees": {"C–Au–C": [89, 178], "C–Au–N": [90, 92, 179]}, "centre's_charge_e": {"intrinsic": 0.99, "Bader": 0.51}, "dipole_moment_D": 1.1, "highest_filled_level_eV": -6.54, "orbital_gap_eV": 4.8, "zero_point_energy_kJ_per_mol": 306.7, "entropy_at_298_K_J_per_mol_K": 420, "strongest_harmonic_infrared_bands_[cm⁻¹,km/mol]": [[510, 59], [2452, 25], [3033, 80], [3125, 45], [3141, 26]], "atoms_Å": "Au 0.000 0.000 0.000; C -1.192 1.149 -1.306; H -2.208 0.747 -1.339; H -0.779 1.115 -2.318; H -1.247 2.192 -0.995; C 0.327 1.649 1.105; H 0.796 2.392 0.461; H 0.966 1.417 1.953; H -0.639 2.022 1.442; C 1.202 -1.092 1.340; H 0.776 -1.034 2.344; H 1.287 -2.145 1.064; H 2.205 -0.663 1.371; N -0.368 -1.729 -1.194; N -0.558 -2.610 -1.807"}}, {"species": "AuMe3", "name": "trimethylgold", "formula": "C3H9Au", "spin": "singlet", "spins_tried": ["singlet", "triplet"], "starts_relaxed": {"by the learned potential": 22, "by DFT, until clearly higher": 2}, "in_PBE0-D3(BJ)": {"bonds_to_the_centre": [{"ligand": "Me", "count": 2, "distances_Å": {"Au–C": 2.084}, "bond_order": 0.49, "relaxed_force_constant_N_per_m": 219, "ligand's_intrinsic_charge_e": -0.46}, {"ligand": "Me", "count": 1, "distances_Å": {"Au–C": 2.013}, "bond_order": 0.89, "relaxed_force_constant_N_per_m": 255, "ligand's_intrinsic_charge_e": 0.02}], "angles_degrees": {"C–Au–C": [90, 94, 176]}, "centre's_charge_e": {"intrinsic": 0.9, "Bader": 0.42}, "dipole_moment_D": 0.74, "highest_filled_level_eV": -6.49, "orbital_gap_eV": 3.96, "zero_point_energy_kJ_per_mol": 282.2, "entropy_at_298_K_J_per_mol_K": 374, "strongest_harmonic_infrared_bands_[cm⁻¹,km/mol]": [[505, 136], [3008, 46], [3087, 36], [3092, 36], [3118, 40]], "atoms_Å": "Au 0.000 0.000 0.000; C -0.907 1.196 1.446; H -0.396 1.160 2.411; H -0.978 2.241 1.136; H -1.928 0.822 1.597; C 1.737 0.982 0.265; H 1.510 2.037 0.142; H 2.047 0.755 1.282; H 2.440 0.614 -0.476; C 0.785 -1.257 -1.460; H 1.640 -1.835 -1.098; H 1.098 -0.709 -2.353; H 0.007 -1.970 -1.762"}}, {"species": "N2", "name": "nitrogen", "formula": "N2", "smiles": "N#N", "spin": "singlet"}], "run_times": ["search over shapes, conformers and spins, with the learned potential OrbMol-v2, 3 runs (2 to 15 atoms): 12 to 140 s each on 4 vCPUs (AMD EPYC).", "PBE0-D3(BJ) relaxations and vibrations, in the DFT code, 2 runs (13 to 15 atoms): 143 to 462 s each on 8 vCPUs (AMD EPYC).", "single points in four functionals, with PBE0's charges and bond orders, in the DFT code, 2 runs (13 to 15 atoms): 111 to 164 s each on 8 vCPUs (AMD EPYC).", "PBE0-D3(BJ) relaxations and vibrations, in the DFT code (2 atoms): 4 s on 4 vCPUs (AMD EPYC).", "single points in four functionals, with PBE0's charges and bond orders, in the DFT code (2 atoms): 9 s on 4 vCPUs (AMD EPYC).", "PBE0 single points without and with spin–orbit coupling, in the DFT code, 3 runs (2 to 15 atoms): 3 to 18 s each on 4 vCPUs (AMD EPYC).", "CCSD(T) in a triple-zeta basis, and MP2 in a quadruple-zeta one, in the DFT code, 2 runs (13 to 15 atoms): 94 to 274 s each on 16 vCPUs (AMD EPYC, Intel Xeon).", "CCSD(T) in a triple-zeta basis, and MP2 in a quadruple-zeta one, in the DFT code (2 atoms): 3 s on 4 vCPUs (AMD EPYC).", "PBE0-D3(BJ) single points of the two unrelaxed fragments, in the DFT code (13 atoms): 15 s on 4 vCPUs (AMD EPYC)."]}